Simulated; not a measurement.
{"formula": "Y2BiO5", "space_group": "P2_1/c", "property": "a calculation that gave no result", "of": {"calculation": "the study of a defect", "settings": {"put": "vacancy", "on": "Bi", "light": true}}, "method": {"name": "the study of a defect, for the crystal as relaxed in r²SCAN", "program": "dft"}, "caution": "The crystal's structure or ground state is in some doubt; see the notes after the results.", "structure": {"cell": {"a": 9.365, "b": 7.313, "c": 6.683, "beta": 106.54}, "sites": [["Y", "4e", 0.0065, 0.1253, 0.2402], ["Y", "4e", 0.3408, 0.1295, 0.0418], ["Bi", "4e", 0.3313, 0.6189, 0.0568], ["O", "4e", 0.099, 0.127, 0.9463], ["O", "4e", 0.0993, 0.6202, 0.9709], ["O", "4e", 0.283, 0.6403, 0.3597], ["O", "4e", 0.2834, 0.1109, 0.3468], ["O", "4e", 0.4794, 0.1203, 0.7681]], "relaxed_in": "r²SCAN", "starting_structure": "a calculated one from the Alexandria database"}, "ground_state": {"method": "r²SCAN", "program": "dft", "energy_above_hull_meV_per_atom": 101, "magnetic_order": "none"}, "notes_on_the_results": {"notes": ["The crystal has no gap in HSE06, so its defects have no levels.", "The remaining notes are on the crystal's structure and ground state.", "The ground state's bands, in r²SCAN, touch or overlap only slightly, and that functional can close a real gap."]}, "run_times": {"this_calculation": ["r²SCAN single point (32 atoms, 24 k-points): 22 s on 4 vCPUs (AMD EPYC).", "HSE06 single point with band energies (32 atoms, 36 k-points, bands at 4 k-points): 4.0 min on 32 vCPUs (AMD EPYC).", "Together these used 2.2 vCPU-hours."]}}